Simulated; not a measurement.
{"formula": "Cd2Zn2Te3Se", "space_group": "C2", "property": "electronic permittivity and Born charges", "method": {"name": "HSE06 perturbation theory, with the ions held, on the structure from r²SCAN+rVV10", "program": "dft", "known_error": "In our tests of HSE06 on 19 crystals without moments, the electronic permittivity was typically 2% from the measured one, and at worst 35% too low."}, "notes": ["Those differ slightly, which adds to the error of any difference between the runs, and can by itself fail a check.", "The indices and the reflectance, at normal incidence, hold well below the gap and above the vibrations, and the polarisability is by Clausius and Mossotti's relation. A single permittivity is a mean over directions, and the single index and the reflectance follow from the mean electronic permittivity. The principal indices are listed lowest first, and the birefringence is their spread.", "Tensors have x along a and y in the plane of a and b, and a Born tensor is that of the atom at its site's listed position, with a row for each direction of the field. An element's sites are numbered in the structure's order.", "The structure's stability wasn't tested in HSE06.", "The values leave out spin–orbit coupling.", "The remaining notes are on the crystal's structure and ground state.", "The gap in r²SCAN+rVV10 is typically 20 to 30% too narrow, by our tests.", "With spin–orbit coupling a gap in r²SCAN+rVV10 is usually too narrow, so it needn't be nearer the real one than the gap without."], "caution": "Some of these results are doubtful; see the notes after them.", "values": {"electronic_permittivity": 7.0, "refractive_index": 2.65, "principal_refractive_indices": [2.629, 2.654, 2.655], "birefringence": 0.026, "reflectance_below_the_gap": 0.204, "electronic_polarisability_Å3_per_formula_unit": 37.7, "electronic_permittivity_tensor": [[6.91, 0, 0], [0, 7.05, 0], [0, 0, 7.05]], "born_charges_e": [{"site": "Cd", "mean": 2.19, "tensor": [[2.11, 0.03, -0.06], [-0.02, 2.25, 0], [-0.05, -0.06, 2.22]]}, {"site": "Zn", "mean": 2.08, "tensor": [[2.12, 0, 0.04], [0.05, 2.05, -0.05], [0.02, 0.01, 2.07]]}, {"site": "Te1", "mean": -2.03, "tensor": [[-1.79, 0, 0.07], [0, -2.12, 0], [0.01, 0, -2.18]]}, {"site": "Te2", "mean": -2.04, "tensor": [[-2.07, 0.05, -0.05], [0.13, -2.02, 0], [-0.04, 0.09, -2.02]]}, {"site": "Se", "mean": -2.44, "tensor": [[-2.52, 0, 0.06], [0, -2.44, 0], [0.13, 0, -2.35]]}]}, "structure": {"cell": {"a": 13.68, "b": 6.223, "c": 6.215, "beta": 116.54}, "sites": [["Cd", "4c", 0.1208, 0, 0.8609], ["Zn", "4c", 0.12, 0.4766, 0.3829], ["Te", "2a", 0, 0.711, 0], ["Te", "4c", 0.2501, 0.2364, 0.2751], ["Se", "2b", 0, 0.2624, 0.5]], "relaxed_in": "r²SCAN+rVV10", "starting_structure": "a calculated one from the Open Quantum Materials Database"}, "ground_state": {"method": "r²SCAN+rVV10", "program": "dft", "energy_above_hull_meV_per_atom": 23, "magnetic_order": "none"}, "notes_on_the_results": {"notes": ["The field's k-mesh was a little too coarse. So HSE06's response is corrected by two thirds of the change that r²SCAN shows from that mesh to a converged one, since HSE06's electronic permittivity changed by about that share in our tests. Uncorrected, the mean electronic permittivity is 6.93.", "Where the gap without exact exchange is narrow or closed, as it is here, HSE06's electronic permittivity can be far off."]}, "run_times": {"this_property": ["HSE06 single point (8 atoms, 32 k-points): 22 s on 16 vCPUs (AMD EPYC).", "HSE06 DFPT permittivity and Born charges with their ground state (8 atoms, 32 k-points): 16 min on 16 vCPUs (AMD EPYC).", "HSE06 DFPT permittivity and Born charges with their ground state (8 atoms, 128 k-points): 34 min on 32 vCPUs (AMD EPYC).", "r²SCAN DFPT permittivity and Born charges with their ground state, 2 runs (8 atoms): 69 s (32 k-points) and 3.5 min (128 k-points) on 16 vCPUs (AMD EPYC).", "r²SCAN DFPT permittivity and Born charges with their ground state (8 atoms, 96 k-points, 320-point k-mesh for the density and further k-points of its own for the field's response): 99 s on 16 vCPUs (AMD EPYC).", "Together these used 25 vCPU-hours."]}}